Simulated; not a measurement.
{"formula": "In2GeTe6", "space_group": "C2/c", "property": "refractive index and optical absorption", "method": {"name": "r²SCAN+rVV10 by independent particles, moved to HSE06's gap, without excitons, local fields, phonons or spin–orbit coupling", "program": "dft", "known_error": "In our tests on 54 crystals with direct gaps over 1.2 eV, it missed the refractive index measured below the gap by 3% on average, while Abbe numbers were about a quarter too high, and absorption near the edge was often only half the measured."}, "notes": ["Local fields, which are strong in a molecule or a molecular ion, would lower the index most along its bonds, and can halve the birefringence. If p, d or f levels of Te form a band edge, spin–orbit coupling mixes them, which can brighten a weak or forbidden transition, though not one that parity forbids, and can shrink the spread between polarisations.", "The onsets share the error of HSE06's gap. In our tests on 150 semiconductors to which it gave 1 to 4 eV, HSE06 missed the measured gap by 0.3 eV on average, and was up to about 1 eV too narrow in ionic ones.", "Coordinates of k are in the reciprocal axes of the conventional cell.", "The remaining notes are on the crystal's structure and ground state.", "Without spin–orbit coupling, a narrow gap in r²SCAN+rVV10 of a compound of Sb, Te, Hg or Tl can be too wide as well as too narrow."], "caution": "Some of these results are doubtful; see the notes after them.", "structure": {"cell": {"a": 14.448, "b": 13.701, "c": 7.856, "beta": 119.39}, "sites": [["In", "8f", 0.2032, 0.1089, 0.453], ["Ge", "4e", 0, 0.3569, 0.25], ["Te", "8f", 0.082, 0.058, 0.6351], ["Te", "8f", 0.12, 0.4497, 0.5709], ["Te", "8f", 0.1386, 0.2649, 0.1845]], "relaxed_in": "r²SCAN+rVV10", "starting_structure": "a calculated one from the Alexandria database"}, "values": {"refractive_index_at_long_wavelengths": 3.26, "electronic_permittivity": 10.7, "refractive_index_at_589_nm": 4.01, "refractive_index_at_589_nm_by_polarisation": {"along b": 3.56, "nearly perpendicular to the ab plane": 3.78, "at 3° from a": 4.64}, "birefringence_at_long_wavelengths": 0.623, "birefringence_at_589_nm": 1.083, "abbe_number": null, "onset_of_direct_absorption_at_1_per_μm_eV": 1.42, "onset_above_band_gap_eV": 0.17, "onset_of_direct_absorption_at_10_per_μm_eV": 1.7, "direct_absorption_at_589_nm_per_μm": 28, "efficiency_of_an_ideal_solar_cell_0.5_μm_thick_by_direct_absorption_percent": 28.1}, "ground_state": {"method": "r²SCAN+rVV10", "program": "dft", "energy_above_hull_meV_per_atom": 119, "magnetic_order": "none"}, "notes_on_the_results": {"notes": ["Every transition is moved up by 0.38 eV, which makes the least direct gap 1.38 eV, as in HSE06. The band gap in HSE06 is 1.25 eV, and without phonons nothing is absorbed between the two.", "The transition across r²SCAN+rVV10's least direct gap, at a point near k = (0.03, 0.74, −0.03), is weak: its Kane energy 2|p|²/m is 0.16 eV, as a mean over polarisations. The first transition at that point whose mean Kane energy is 1 eV or more lies 0.99 eV higher.", "Some polarisation reaches 1 per μm at 1.39 eV, and at 1.58 eV all of them do, a spread of 0.19 eV. The first polarisation lies along b and the last at 16° from c, 90° apart.", "Up to 8 eV, the mean ε₂, smoothed, has peaks of 12 at 2.9 eV and 9.6 at 4.8 eV.", "Light of 589 nm lies above the direct gap, so the index there is the real part of a complex one, which we haven't tested and which can change fast with the wavelength. The mean index doesn't rise from 656 nm to 486, where it is 4.05 and 3.44, so it has no Abbe number.", "Sunlight (AM1.5G) offers 37.6 mA/cm² above the band gap of 1.25 eV, of which a film 500 nm thick on a mirror, with no reflection at its front, absorbs 32.1 by direct transitions. With only the radiative loss of a perfect absorber with that gap, a film's efficiency would be 28.1%.", "Spin–orbit coupling, which is left out, narrows the least direct gap by 0.09 eV, and may move the onsets by as much."]}, "run_times": {"this_property": ["HSE06 single point with band energies (18 atoms, 18 k-points, bands at 11 k-points): 55 s on 32 vCPUs (AMD EPYC).", "r²SCAN+rVV10 single point with independent-particle optics, 2 runs (18 atoms, 60 k-points): 37 s (1 k-point for the optics, 31 empty bands) and 38 min (114 empty bands) on 16 vCPUs (AMD EPYC).", "Together these used 11 vCPU-hours."]}}